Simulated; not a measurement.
{"formula": "BaCdPF", "space_group": "P4/nmm", "property": "relaxed structure and formation energy", "method": {"name": "r²SCAN", "program": "dft", "known_error": "On compounds other than oxides and halides in our tests, it missed measured formation enthalpies by 0.06 eV per atom and volumes by 1.6% on average. Its competing phases and elements may have used any of our builds. Put on one zero, their energies agreed within 0.13 meV per atom in nine of ten, but about one magnetic run in fifty ended in another state."}, "notes": ["A learned potential took the relaxation's first steps, and DFT finished it. No distortion of lower symmetry was looked for, except any that an order of spins or orbitals brings, so the crystal may be unstable against one.", "The hull is built from a list of measured and predicted phases of these elements, in the same method. Most of those were relaxed by a learned potential and then loosely by DFT, which in a few left the potential's cell as it was.", "The formation energy is relative to bcc Ba, hcp Cd, black P (measured enthalpies usually start from red P or else from white P, which lies higher) and F₂ molecules.", "Our list of phases has no other structure of this formula, so none was compared.", "The gap in r²SCAN is typically 20 to 30% too narrow, by our tests."], "structure": {"origin_choice": 2, "cell": {"a": 4.347, "c": 9.529}, "sites": [["Ba", "2c", 0.25, 0.25, 0.3419], ["Cd", "2a", 0.75, 0.25, 0], ["P", "2c", 0.25, 0.25, 0.831], ["F", "2b", 0.75, 0.25, 0.5]], "relaxed_in": "r²SCAN", "before_relaxation": {"source": "a calculated one from the Materials Project", "space_group": "P4/nmm", "origin_choice": 2, "cell": {"a": 4.397, "c": 9.593}, "sites": [["Ba", "2c", 0.25, 0.25, 0.3403], ["Cd", "2a", 0.75, 0.25, 0], ["P", "2c", 0.25, 0.25, 0.8298], ["F", "2b", 0.75, 0.25, 0.5]]}}, "values": {"formation_energy_eV_per_atom": -2.05, "energy_above_hull_meV_per_atom": 0, "cohesive_energy_eV_per_atom": 3.89, "band_gap_eV": 1.46, "gap_is_direct": true, "least_direct_gap_eV": 1.46, "density_g_per_cm3": 5.53, "volume_Å3_per_atom": 22.51, "magnetic_order": "none", "dimensions_of_bonding": 3, "is_polar": false, "nearest_neighbours_Å": {"Ba–F": 2.64, "Cd–P": 2.7}, "neighbours": {"Ba": "4 F at 2.64 Å and 4 P at 3.49 Å", "Cd": "4 P at 2.70 Å and 4 Cd at 3.07 Å [CdP₄ tetrahedron]", "P": "4 Cd at 2.70 Å and 4 Ba at 3.49 Å", "F": "4 Ba at 2.64 Å"}, "shortest_distances_of_other_pairs_Å": {"Ba–Cd": 3.92}, "lowest_mixture_of_other_formulas": [{"formula": "BaCd2P2", "space_group": "P-3m1", "share_of_atoms": 0.625, "formation_energy_eV_per_atom": -0.757, "structure_is_from": "the Materials Project"}, {"formula": "BaF2", "space_group": "Fm-3m", "share_of_atoms": 0.375, "formation_energy_eV_per_atom": -4.183, "structure_is_from": "the Materials Project"}], "energy_above_that_mixture_meV_per_atom": -8}, "notes_on_the_results": {"notes": ["Through its 4 P and 4 F, Ba shares faces with 4 Ba, edges with 4 Ba and 4 Cd, and corners with 4 Ba and 8 Cd. Through its 4 P, Cd shares edges with 4 Ba and 4 Cd, and corners with 8 Ba and 4 Cd (Cd–P–Cd 107°).", "The relaxed crystal is itself among the listed phases, one from the Materials Project, and the Materials Project or the COD lists a sample in its space group.", "No moments survive from a start with parallel spins.", "The band gap is direct, at Γ."]}, "run_times": {"relaxation_and_ground_state": ["r²SCAN single point, 2 runs (8 atoms): 7 s (64 k-points, spin-polarised) and 10 s (216 k-points) on 4 vCPUs (AMD EPYC).", "r²SCAN relaxation (8 atoms, 64 k-points, 5 steps): 11 s on 4 vCPUs (AMD EPYC).", "r²SCAN single point with band energies, 2 runs (8 atoms, 64 k-points): 7 s (bands at 3 k-points) and 12 s (bands at 58 k-points) on 4 vCPUs (AMD EPYC).", "Together these used 3.1 vCPU-minutes."]}}